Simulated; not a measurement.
{"formula": "MnTiO4", "space_group": "Cccm", "property": "relaxed structure and formation energy", "method": {"name": "r²SCAN+U (U = 1.7 eV on Mn and 1.4 eV on Ti)", "program": "dft", "known_error": "On oxides and halides with a U in our tests, it missed measured formation enthalpies by 0.03 eV per atom and volumes by 1% on average. Its competing phases and elements may have used any of our builds. Put on one zero, their energies agreed within 0.13 meV per atom in nine of ten, but about one magnetic run in fifty ended in another state."}, "notes": ["The hull is built from a list of measured and predicted phases of these elements, in the same method. Most of those were relaxed by a learned potential and then loosely by DFT, which in a few left the potential's cell as it was.", "The energies of the metals with a U, and of O₂, F₂ and Cl₂, each have a shift that is fitted to measured formation enthalpies.", "A label such as O1 counts that element's sites, in the structure's order.", "The formation energy is relative to Mn's fitted energy, Ti's fitted energy and O₂'s fitted energy.", "Its gap is called direct or indirect in the zone of the magnetic cell, which is twice as large as the crystal's primitive cell and folds its bands.", "In our tests on oxides, the gap in r²SCAN with a U missed measured ones by 0.5 eV on average, and was about as often too wide as too narrow.", "r²SCAN+U can choose the wrong magnetic order, or give one to a crystal that really has none."], "structure": {"cell": {"a": 5.385, "b": 8.671, "c": 5.618}, "sites": [["Mn", "4a", 0, 0, 0.25], ["Ti", "4e", 0.25, 0.25, 0], ["O", "8h", 0, 0.2192, 0.25], ["O", "8l", 0.2335, 0.0225, 0]], "relaxed_in": "r²SCAN+U (U = 1.7 eV on Mn and 1.4 eV on Ti)", "before_relaxation": {"source": "a calculated one from the Open Quantum Materials Database", "space_group": "C2/c", "cell": {"a": 8.672, "b": 5.244, "c": 5.69, "beta": 91.58}, "sites": [["Mn", "4e", 0, 0.006, 0.25], ["Ti", "4c", 0.25, 0.25, 0], ["O", "8f", 0.0211, 0.2423, 0.9958], ["O", "8f", 0.2206, 0.008, 0.257]]}}, "values": {"formation_energy_eV_per_atom": -2.484, "energy_above_hull_meV_per_atom": 84, "band_gap_eV": 2.22, "gap_is_direct": false, "least_direct_gap_eV": 2.23, "density_g_per_cm3": 4.22, "volume_Å3_per_atom": 10.93, "magnetic_order": "antiferromagnetic", "kind_of_order_is_decided_in_this_method": true, "net_moment_μB_per_formula_unit": 0.0, "dimensions_of_bonding": 3, "is_polar": false, "nearest_neighbours_Å": {"Mn–O": 1.9, "Ti–O": 1.96}, "neighbours": {"Mn": "6 O at 1.90 Å [MnO₆ octahedron, angles 84 to 97°]", "Ti": "6 O (4 at 1.96 and 2 at 1.97 Å) [TiO₆ octahedron, angles 80 to 100°]", "O1": "1 Mn at 1.90 Å and 2 Ti at 1.96 Å", "O2": "2 Mn at 1.90 Å and 1 Ti at 1.97 Å"}, "shortest_distances_of_other_pairs_Å": {"Mn–Mn": 2.81, "Mn–Ti": 2.91, "Ti–Ti": 3.89}, "lowest_mixture_of_other_formulas": [{"formula": "MnO2", "space_group": "P4_2/mnm", "share_of_atoms": 0.5, "formation_energy_eV_per_atom": -1.836, "structure_is_from": "the Materials Project"}, {"formula": "TiO2", "space_group": "I4_1/amd", "share_of_atoms": 0.5, "formation_energy_eV_per_atom": -3.301, "structure_is_from": "the Materials Project"}], "energy_above_that_mixture_meV_per_atom": 84}, "notes_on_the_results": {"notes": ["DFT reaches this structure both by itself and after a learned potential has taken the relaxation's first steps. No distortion of lower symmetry was looked for, except any that an order of spins or orbitals brings, so the crystal may be unstable against one.", "The crystal's relaxation began in space group C2/c with 12 atoms in the primitive cell, and ended within 0.03 Å of the higher symmetry of space group Cccm.", "Through its 6 O, Mn shares edges with 2 Mn and 4 Ti. Through its 6 O, Ti shares edges with 4 Mn, and corners with 4 Ti (Ti–O–Ti 164°).", "Another structure of this formula, one from Alexandria in space group P2_1/c, lies 65 meV per atom below the crystal. That structure has a formation energy of −2.550 eV per atom and 9.9 Å³ per atom, and is listed with 12 atoms in its primitive cell. On its own mesh of k-points, that structure's gap is 1.1 eV in r²SCAN+U (a full calculation may find another magnetic order, and a gap that differs by about 1 eV).", "The TiO₂ in the mixture lies 8 meV per atom below its usual form, which is in space group P4_2/mnm (COD 9001681).", "Occupations of the d shells' natural orbitals, out of 1 for each spin, with U = 1.7 eV on Mn and 1.4 eV on Ti: Mn, majority 0.99 × 3, 0.50, 0.48 and minority 0.33 × 2, 0.15, 0.14, 0.11; Ti, 0.30, 0.29, 0.19, 0.14 × 2 in both spins."]}, "run_times": {"relaxation_and_ground_state": ["The learned potential PET-OMat, first guess at the structure, which DFT may not use (12 atoms): 12 s on 4 vCPUs (AMD EPYC).", "r²SCAN+U single point, 16 runs: from 7 s (12 atoms, 48 k-points, spin-polarised, light settings) to 29 s (24 atoms, 32 k-points, spin-polarised, light settings) on 4 vCPUs (Intel Xeon), summing to 4.5 min.", "r²SCAN+U relaxation, 6 runs (spin-polarised): from 9 s (24 atoms, 36 k-points, 4 steps) to 40 s (24 atoms, 45 k-points, 8 steps) on 16 vCPUs, summing to 2.2 min.", "r²SCAN+U single point with band energies, 3 runs (24 atoms, 150 k-points, spin-polarised): from 22 s (bands at 90 k-points) to 58 s (bands at 26 k-points) on 16 vCPUs, summing to 1.9 min.", "Together these used 84 vCPU-minutes."]}}